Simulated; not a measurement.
{"formula": "Rb4IBr3", "space_group": "Cmmm", "property": "Bader charges", "method": {"name": "r²SCAN+rVV10, with Bader's analysis of the density", "program": "our DFT code", "known_error": "In our tests on over 100 crystals, our DFT code's and VASP's mean charges of an element differed by 0.01 e in the median, and by about 0.3 e at most, in perchlorates, where our DFT code's match a calculation with all the electrons."}, "notes": ["A Bader charge is not an oxidation state: in a salt it's usually smaller, and in an alloy it also counts how the atoms share the space.", "Our own script averages the atoms' charges, and gives any maximum of the density on a bond between two like atoms of a non-metal or metalloid to those atoms.", "The values leave out spin–orbit coupling.", "The remaining notes are on the crystal's structure and ground state.", "The gap of a halide in r²SCAN+rVV10 is typically 25 to 35% too narrow, by our tests.", "With spin–orbit coupling a gap in r²SCAN+rVV10 is usually too narrow, so it needn't be nearer the real one than the gap without."], "structure": {"cell": {"a": 9.853, "b": 13.933, "c": 4.925}, "sites": [["Rb", "4g", 0.2379, 0, 0], ["Rb", "4j", 0, 0.2442, 0.5], ["I", "2c", 0.5, 0, 0.5], ["Br", "2d", 0, 0, 0.5], ["Br", "4e", 0.25, 0.25, 0]], "relaxed_in": "r²SCAN+rVV10", "starting_structure": "a calculated one from the Alexandria database"}, "values": {"mean_charges_e": {"Rb": 0.83, "I": -0.81, "Br": -0.84}, "mean_basin_volumes_Å3": {"Rb": 30.0, "I": 61.0, "Br": 50.0}}, "ground_state": {"method": "r²SCAN+rVV10", "program": "our DFT code", "energy_above_hull_meV_per_atom": 10, "magnetic_order": "none"}, "notes_on_the_results": {"notes": ["The basins leave out 2% of the cell, where the density is under 0.001 electrons per bohr³."]}, "run_times": {"this_property": ["Our DFT code, r²SCAN+rVV10 single point with Bader charges (8 atoms, 120 k-points): 22 s on 4 vCPUs (Intel Xeon)."]}}